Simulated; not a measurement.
{"property": "cleavage", "host": "CoSi", "host_structure": "B20", "plane": "(1 1 0)", "series": ["The cleavage of B20 CoSi", "The cleavage of B20 crystals on (1 1 0)"], "definition": "The work of separation is the energy to part the crystal at a cut, per unit area, and so is the sum of the two new faces' energies. The rigid one moves the two sides apart with no atom relaxed, and the traction is its slope with the opening. The cut is the one with the lowest relaxed work that was found in the plane's own cell, and the lowest work also counts any wider cell that was searched. Griffith's toughness is the stress intensity at which a sharp mode-I crack on this plane releases the lowest work, by anisotropic elasticity in plane strain. It is given as a range over the directions of the crack's front. It leaves out lattice trapping and plastic flow, so a ductile metal's real toughness is far higher. The z axis is the plane's normal, so a slab's upper face is (1 1 0).", "method": "r²SCAN in VASP 6.6.1 (a patched build), on 40 atoms that are 15.5 Å thick, in a cell of 4.38 × 6.19 Å, with about 12.5 Å of vacuum once they're apart. The learned potential PET-MAD ranked 21 cuts of the plane's own cell, and searched the lowest for other forms, in 184 relaxations from shakes and bursts of heat. No wider cell was searched. r²SCAN then relaxed the starts that are listed, and every value and structure here is DFT's. No atom was added or removed, and a reconstruction of a longer period would be missed. Proposed forms in which a layer peels off were left out, since in a metastable crystal they begin another phase. So were clean faces on which the search's heat or hard shakes had put an atom on another element's site, or sunk one metal below another, which takes diffusion. The slab's middle, with 10 of its atoms, was held as in the crystal. The rest was relaxed on 18 k-points, and the energy is on 64 k-points, with Methfessel–Paxton smearing of 0.2 eV and, where its faces differ, a dipole correction. A relaxation had that only if the slab has a gap and its two vacuum levels differ by over 1 eV. The closed cell has the same points in the plane, and its cut was opened by lengthening its third vector, with fewer points along that as it opens, which can move the curve's tail by up to 3% of the work. All values are from plane waves to 600 eV and the PAW datasets Co_sv_GW and Si. Stresses were corrected for the basis's Pulay stress. Moments, parallel on each face, were tried on any d elements among the atoms that lose bonds. A magnetic state is given if it's over 4 meV lower, so where moments are just setting in, a traction can be too high by a few per cent of the peak. PBEsol, RPBE and r²SCAN+rVV10 repeated the key energies, and the traction at r²SCAN's peak, as single points on its structures, strained to their own lattices, but for r²SCAN+rVV10, which is on r²SCAN's. The other functionals had the starting moments of r²SCAN's magnetic states, and tried no others. Bader's charges are from critic2. Neighbours are listed out to 2.80 Å, or to 1.22 times the nearest one's distance if that is more, and gaps are those on the k-mesh. There is no spin–orbit coupling, zero-point motion or temperature.", "known_errors": "The main method missed its check against published measurements, most of them taken from abstracts or at second hand: Griffith's toughness was off by 64% (1.3 MPa√m) at the median of 12 measured planes of metallic crystals, and too low in 9, as plastic flow adds to the real one, and the order was right in 60% of the pairs whose measurements differ by over 30%. The plane of lowest toughness was one that is seen to cleave most readily in 36 of 47 crystals. In a sample of planes, a finer k-mesh or a thicker slab moved the work by under 1%, but by 3% where a face reconstructs deeply. Single points in a second code, our DFT code, on the same structures gave most works within 2%, and all within about 4%. With dispersion a slab still attracts its images: twice the vacuum raised such functionals' works by up to 0.013 J/m², which is 3% of a layered crystal's. A harder search of the wider cells was then added wherever a wider form competes, except in metallic elements, but such a plane may have a still lower one. The traction is that of the cut of the lowest rigid work, and on the learned potential another cut's peak is over 10% lower in 4% of planes.", "doubts": ["Some of these results are doubtful; see the notes after them."], "rigid_work_of_separation_J_per_m2": {"r2SCAN": 4.35, "PBEsol": 4.98, "RPBE": 3.82, "r2SCAN+rVV10": 4.99}, "relaxed_work_of_separation_J_per_m2": {"r2SCAN": 4.15, "PBEsol": 4.78, "RPBE": 3.62, "r2SCAN+rVV10": 4.79}, "agreement_on_the_lowest_work": "The methods span 1.17 J/m², or 27% of their mean size.", "peak_traction_GPa": {"r2SCAN": 39.0, "PBEsol": 38.6, "RPBE": 33.2, "r2SCAN+rVV10": 40.4}, "agreement_on_the_traction": "The methods span 7.2 GPa, or 19% of their mean size.", "opening_at_the_peak_r2SCAN_ang": 0.52, "Griffith_toughness_r2SCAN_MPa_sqrt_m": [1.23, 1.24], "stiffness_along_the_normal_r2SCAN_GPa": 426, "cut": {"bonds_broken_in_the_cell": "2 Co–Si of 2.29 Å, 2 Co–Si of 2.31 Å, 6 Co–Si of 2.40 Å, 4 Co–Co of 2.69 Å, 8 Si–Si of 2.71 Å", "outermost_atoms": "1 Si on both faces", "gap_between_its_atomic_planes_ang": 0.39, "bonds_broken_per_nm2": 81.1, "rigid_work_per_broken_bond_r2SCAN_eV": 0.33}, "perfect_crystal_r2SCAN": {"space_group": "P2_13 (198)", "conventional_cell_to_which_the_indices_refer": {"a_ang": 4.38}, "atoms": [{"element": "Si", "neighbours_ang": "1 Co at 2.292, 3 Co at 2.313, 3 Co at 2.399, 6 Si at 2.710", "bader_charge_e": 0.56}, {"element": "Co", "neighbours_ang": "1 Si at 2.292, 3 Si at 2.313, 3 Si at 2.399, 6 Co at 2.695", "bader_charge_e": -0.56}]}, "rigid_opening_r2SCAN": {"columns": ["opening_ang", "energy_J_per_m2", "traction_GPa", "largest_moment_muB"], "rows": ["0 | 0.0 | 0.04 | –", "0.15 | 0.179 | 22.2 | –", "0.3 | 0.607 | 34.1 | –", "0.45 | 1.157 | 38.5 | –", "0.52 | 1.428 | 39.0 | –", "0.6 | 1.739 | 38.4 | –", "0.8 | 2.464 | 33.9 | 0.41", "1.05 | 3.184 | 22.5 | 0.84", "1.4 | 3.712 | 9.92 | 1.07", "1.9 | 3.996 | 3.55 | 1.13", "2.6 | 4.161 | 1.95 | 1.13", "3.6 | 4.28 | 0.88 | 1.12", "apart | 4.35 | – | 1.12"]}, "starts_on_the_coarser_mesh_r2SCAN": [{"start": "the rigid cut", "work_J_per_m2": 4.35}, {"start": "the rigid cut", "cut": {"bonds_broken_in_the_cell": "2 Co–Si of 2.29 Å, 4 Co–Si of 2.31 Å, 4 Co–Si of 2.40 Å, 6 Co–Co of 2.69 Å, 6 Si–Si of 2.71 Å", "outermost_atoms": "1 Si on the upper face and 1 Co on the lower", "shape": "it shares one atomic plane's atoms between the sides"}, "work_J_per_m2": 5.07}, {"start": "the rigid cut", "cut": {"bonds_broken_in_the_cell": "1 Co–Si of 2.29 Å, 5 Co–Si of 2.31 Å, 5 Co–Si of 2.40 Å, 4 Co–Co of 2.69 Å, 6 Si–Si of 2.71 Å", "outermost_atoms": "1 Co + 1 Si on the upper face and 1 Si on the lower", "gap_between_its_atomic_planes_ang": 0.58}, "work_J_per_m2": 5.34}, {"start": "a trial of moments", "work_J_per_m2": 4.15, "ended": "as the one given"}, {"start": "a shake of the best", "work_J_per_m2": 4.15}], "relaxed_slab_r2SCAN": {"work_function_eV": 5.03, "moment_muB_per_cell": 5.12, "outermost_atoms_of_either_face": [{"element": "Si", "depth_ang": 0.0, "moved_outwards_ang": -0.03, "moved_sideways_ang": 0.17, "neighbours_ang": "1 Co at 2.299, 1 Co at 2.321, 2 Co at 2.363, 2 Si at 2.631", "bader_charge_e": 0.28, "moment_muB": -0.02}, {"element": "Si", "depth_ang": 0.56, "moved_outwards_ang": -0.01, "moved_sideways_ang": 0.07, "neighbours_ang": "1 Co at 2.245, 1 Co at 2.279, 1 Co at 2.312, 1 Co at 2.365, 1 Co at 2.501, 1 Si at 2.633, 1 Si at 2.699, 1 Si at 2.723", "bader_charge_e": 0.31, "moment_muB": -0.02}, {"element": "Co", "depth_ang": 0.62, "moved_outwards_ang": -0.07, "moved_sideways_ang": 0.07, "neighbours_ang": "2 Si at 2.250, 2 Si at 2.320, 1 Si at 2.364, 1 Co at 2.593, 3 Co at 2.692", "bader_charge_e": -0.42, "moment_muB": 0.68}, {"element": "Co", "depth_ang": 1.23, "moved_outwards_ang": -0.03, "moved_sideways_ang": 0.06, "neighbours_ang": "1 Si at 2.255, 2 Si at 2.291, 1 Si at 2.312, 1 Si at 2.365, 1 Co at 2.593, 1 Co at 2.647, 1 Co at 2.669, 1 Co at 2.700, 1 Co at 2.782", "bader_charge_e": -0.31, "moment_muB": 1.04}, {"element": "Co", "depth_ang": 1.41, "moved_outwards_ang": 0.04, "moved_sideways_ang": 0.05, "neighbours_ang": "2 Si at 2.279, 2 Si at 2.358, 2 Si at 2.414, 2 Co at 2.690, 1 Co at 2.700, 1 Co at 2.723, 1 Co at 2.782", "bader_charge_e": -0.46, "moment_muB": 0.38}], "structure": {"cell_ang": [[4.38, 0.0, 0.0], [0.0, 6.195, 0.0], [0.0, 0.0, 27.6]], "atoms_ang": ["Si -1.550 -1.385 6.276", "Co -3.763 -0.833 6.896", "Si -0.643 1.023 6.836", "Co -2.805 1.498 7.503", "Co -0.666 3.136 7.691", "Co -1.573 -0.643 8.452", "Si -2.896 3.668 8.224", "Si -3.706 0.002 8.989", "Si -1.496 1.573 9.337", "Co -3.742 2.217 9.897", "Si -0.683 4.064 9.915", "Co -2.819 4.653 10.577", "Co -0.651 6.199 10.844", "Co -1.551 2.449 11.462", "Si -2.882 6.780 11.476", "Si -3.695 3.097 12.056", "Si -1.505 4.646 12.445", "Co -3.742 5.292 13.025", "Si -0.685 7.164 13.025", "Co -2.829 7.744 13.671", "Co -0.638 9.292 13.928", "Co -1.552 5.549 14.574", "Si -2.875 9.872 14.574", "Si -3.695 6.195 15.154", "Si -1.505 7.744 15.542", "Co -3.741 8.392 16.137", "Si -0.692 10.256 16.122", "Co -2.841 10.837 16.755", "Co -0.629 12.383 17.022", "Co -1.552 8.624 17.702", "Si -2.873 12.972 17.683", "Si -3.686 9.268 18.261", "Si -1.516 10.839 18.609", "Co -3.763 11.484 19.147", "Si -0.706 13.368 19.375", "Co -2.856 13.900 19.908", "Co -0.615 15.537 20.095", "Co -1.573 11.674 20.702", "Si -2.833 16.013 20.763", "Si -3.740 12.226 21.322"]}}, "notes_on_the_results": {"doubts": ["From either of two starts, a single point for PBEsol's value kept under half the moments of the state that it repeats, so it may be another magnetic state's.", "From either of two starts, a single point for RPBE's value kept under half the moments of the state that it repeats, so it may be another magnetic state's.", "r²SCAN gave the host's atoms at the faces moments of up to 1.12 μB, though the crystal isn't a magnet. It tends to overstate metals' magnetism."]}, "run_times": ["r²SCAN relaxation of the crystal, in VASP (8 atoms): 1,142 s on 32 vCPUs (AMD EPYC).", "a search of cuts and their faces on the learned potential PET-MAD (40 atoms): 543 s on 16 vCPUs (Intel Xeon).", "r²SCAN relaxation of a slab, in VASP, 5 runs (40 atoms): 1,793 to 6,721 s each on 32 vCPUs (AMD EPYC).", "r²SCAN relaxation of a slab, from a shake, in VASP (40 atoms): 5,768 s on 32 vCPUs (AMD EPYC).", "r²SCAN single point of a slab, in VASP, 5 runs (40 atoms): 686 to 4,961 s each on 32 vCPUs (AMD EPYC, Intel Xeon).", "r²SCAN single point of the closed cell, in VASP (40 atoms): 1,471 s on 32 vCPUs (Intel Xeon).", "r²SCAN single point of a partly opened cut, in VASP, 11 runs (40 atoms): 1,429 to 9,205 s each on 32 vCPUs (AMD EPYC, Intel Xeon).", "PBEsol relaxation of the crystal, in VASP (8 atoms): 95 s on 32 vCPUs (AMD EPYC).", "PBEsol single point of the closed cell, in VASP (40 atoms): 927 s on 32 vCPUs (AMD EPYC).", "PBEsol single point of a slab, in VASP, 4 runs (40 atoms): 2,399 to 4,790 s each on 32 vCPUs (AMD EPYC, Intel Xeon).", "PBEsol single point of a partly opened cut, in VASP (40 atoms): 1,106 s on 32 vCPUs (AMD EPYC).", "RPBE relaxation of the crystal, in VASP (8 atoms): 142 s on 32 vCPUs (Intel Xeon).", "RPBE single point of the closed cell, in VASP (40 atoms): 974 s on 32 vCPUs (AMD EPYC).", "RPBE single point of a slab, in VASP, 4 runs (40 atoms): 3,164 to 4,516 s each on 32 vCPUs (AMD EPYC).", "RPBE single point of a partly opened cut, in VASP (40 atoms): 1,239 s on 32 vCPUs (Intel Xeon).", "r²SCAN+rVV10 single point of the closed cell, in VASP (40 atoms): 1,130 s on 32 vCPUs (Intel Xeon).", "r²SCAN+rVV10 single point of a slab, in VASP, 2 runs (40 atoms): 3,161 to 4,705 s each on 32 vCPUs (AMD EPYC).", "r²SCAN+rVV10 single point of a partly opened cut, in VASP (40 atoms): 2,657 s on 32 vCPUs (AMD EPYC).", "r²SCAN phonons and stiffness of the unstrained crystal, in VASP (32 atoms): 4,836 s on 32 vCPUs (AMD EPYC)."]}